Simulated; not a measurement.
{"material": "amorphous SiO₂/largely crystalline HfO₂ with an oxide layer of 75% Ta and 25% Mg", "family": "dipole layers between amorphous silica and largely crystalline hafnia", "design": {"dopant": "Mg", "codopant": "Ta", "share": 75}, "added_cations_1e14_per_cm2": {"Mg": 1.81, "Ta": 5.44}, "method": "Learned potentials made this structure. NEP89 quenched the two films, and PET-MAD relaxed them, and then, with every mass set to 25 u, melted the middle of the stack at 5000 K, held it at 3200 K for 4.5 ps, cooled it to 1400 K in 9 ps and then to 100 K, and relaxed it. r²SCAN at 500 eV (PAW, Γ point, dipole correction) then relaxed it for up to 12 steps, towards 0.12 eV/Å. Atoms tagged 0 stayed where the potentials put them, and those tagged 2 moved as one body. The undoped stacks' and crystalline oxides' values were calculated beforehand in the DFT code, with the same PAW files. A threshold shift is the vacuum step of a blank, which is the same stack with a layer of HfO₂, less this stack's.", "check_against_measurements": "This method missed its check: for six elements, differences between mean shifts were 0.32 V off, where 0.25 was allowed and predicting no change gives 0.44. That supports a large change's direction, and not its size. The other quantities are unchecked.", "limits": "There is no silicon channel, gate metal or fixed charge, and the layer was put at the interface by hand. The potentials have no explicit long-range electrostatics. PET-MAD's energies favour large dipoles more than r²SCAN's do, so it probably exaggerates differences between layers. The slab's free faces can set its gap. The melt's height is fixed by an assumed volume for each oxide, which the added thickness mostly repeats.", "note": "This is one small glass. Its step scatters from glass to glass by 0.6 to 1.2 V, depending on the layer, so only the mean of many is a prediction. A state's shares are as the DFT code divides it among the atoms, and another division would give other shares.", "zero_of_the_shifts": "The blank only adds HfO₂ to HfO₂, which should shift nothing, yet its vacuum step lies 0.26 ± 0.05 V from that of the stack with no layer, for an unknown cause. So the zero of these shifts is unsure by about that much, and those from the blank were mostly more negative than the measured ones. This layer's mean shift is negative from the blank and positive from the stack with no layer, so the calculation doesn't show which way it moves a threshold.", "threshold_shift_of_all_cells_V": {"mean": -0.148, "standard_error": 0.067, "cells": 127, "mean_from_the_stack_with_no_layer": 0.116}, "r2SCAN": {"vacuum_step_hafnia_less_silica_eV": -1.44, "slab_gap_eV": 3.792, "highest_filled_state_shares": {"O": 0.95, "Si": 0.0, "Hf": 0.01, "Ta": 0.02, "Mg": 0.01}, "lowest_empty_state_shares": {"O": 0.39, "Si": 0.0, "Hf": 0.17, "Ta": 0.44, "Mg": 0.0}, "threshold_shift_V": -0.484, "largest_force_left_eV_per_angstrom": 0.112, "dopants": {"Mg": {"effective_coordination_number": 4.72, "oxygen_bond_angstrom": 2.014, "share_of_its_oxygens_on_Si": 0.0, "share_of_its_oxygens_on_Hf": 0.5}, "Ta": {"effective_coordination_number": 4.6, "oxygen_bond_angstrom": 1.915, "share_of_its_oxygens_on_Si": 0.15, "share_of_its_oxygens_on_Hf": 0.65}}, "Si_O_Si_bridges": 45, "oxygens_on_one_Si": 6, "O_O_bonds": 0}, "structure_from_the_learned_potentials": {"cell_angstrom": [10.5, 10.5, 29.0], "elements": "O O O O O Si O Si O O O O Si O Si O Si O Si O O O O Si O Si Si Si O Si O O O Si O Si Si O Si Si O O Si O O Si O Si O O O O O O O Si Si O O O O Si O O O O O O Si O O Si O O O O Hf O Hf Hf Hf Hf O O O O O O O Hf O O O O O O Hf O Hf Hf O O O O O O Hf O O O O Hf O Hf O O O Hf O Hf O O O O Hf O O O O O Hf Hf Hf O O Hf Hf O O Hf O Hf Hf Hf O O Ta Ta O O Ta O O O Mg O O Ta Ta O O Ta Mg O O O O O O", "tags": "1110100010101001100111111110100100011111110100100011001110100000010000101121112222212122212111212212111121221121212122222211221222121111121121121111111111111111111111111", "positions_angstrom": [[4.149, 1.767, 10.333], [2.446, 7.613, 9.667], [5.953, 5.838, 11.495], [7.817, 4.798, 7.889], [0.709, 6.936, 11.48], [1.522, 1.25, 6.138], [5.402, 3.393, 7.632], [4.64, 0.647, 6.269], [4.224, 1.69, 13.183], [2.52, 8.545, 5.318], [4.266, 4.696, 9.648], [1.077, 5.396, 6.619], [4.537, 0.442, 9.447], [9.558, 6.74, 7.85], [8.636, 4.002, 6.733], [9.731, 0.876, 9.337], [2.286, 7.279, 11.226], [3.071, 0.876, 6.024], [10.462, 2.067, 8.492], [8.352, 6.331, 16.401], [2.848, 8.551, 12.082], [7.537, 6.714, 9.615], [1.486, 9.461, 14.049], [10.079, 5.764, 11.397], [0.245, 1.299, 14.052], [0.202, 10.28, 13.522], [2.822, 8.625, 13.709], [1.106, 8.886, 6.036], [8.628, 6.269, 11.995], [4.436, 5.568, 5.637], [0.708, 10.421, 5.575], [0.682, 3.001, 9.64], [4.964, 9.688, 5.636], [10.241, 6.297, 6.431], [1.336, 2.779, 5.533], [6.724, 9.867, 11.605], [4.532, 5.148, 11.166], [6.638, 10.27, 13.151], [3.695, 2.355, 11.79], [9.513, 0.667, 10.953], [3.255, 6.029, 11.584], [9.668, 5.257, 9.901], [2.011, 4.146, 6.165], [10.457, 10.184, 11.9], [1.316, 8.785, 7.662], [4.153, 4.334, 8.117], [2.083, 2.529, 11.801], [5.995, 3.208, 6.108], [0.04, 7.7, 5.653], [4.352, 5.691, 7.258], [8.027, 0.12, 11.015], [9.829, 2.112, 11.618], [7.597, 3.036, 6.002], [9.241, 5.176, 5.763], [3.13, 10.124, 9.316], [0.626, 3.034, 11.266], [7.26, 6.767, 11.212], [9.753, 3.099, 7.474], [6.904, 8.256, 11.621], [5.626, 4.54, 5.243], [3.855, 8.33, 7.557], [4.02, 8.399, 5.927], [4.667, 7.1, 5.191], [5.421, 1.825, 5.504], [1.115, 1.322, 7.683], [5.584, 10.174, 10.441], [2.792, 3.655, 7.518], [5.012, 0.698, 7.854], [2.661, 8.774, 8.579], [3.067, 4.83, 5.123], [4.534, 3.763, 11.997], [8.626, 5.834, 8.819], [5.059, 6.717, 15.952], [4.008, 5.76, 18.449], [2.088, 1.96, 23.876], [2.152, 6.04, 16.591], [3.835, 9.465, 19.685], [4.556, 8.364, 17.907], [7.338, 8.357, 23.449], [2.086, 5.771, 22.354], [0.338, 8.358, 23.451], [0.338, 3.107, 23.451], [7.338, 6.884, 22.061], [9.054, 0.256, 20.215], [0.337, 9.609, 21.866], [9.036, 2.982, 19.783], [0.338, 1.636, 22.061], [5.589, 7.212, 23.875], [0.338, 4.359, 21.868], [7.587, 0.311, 14.894], [9.086, 9.651, 23.822], [2.042, 8.323, 19.335], [2.026, 5.461, 20.167], [7.289, 8.587, 15.312], [9.087, 1.96, 23.875], [1.806, 1.377, 16.397], [3.838, 8.357, 23.452], [7.337, 1.635, 22.061], [5.44, 1.623, 17.989], [5.587, 5.771, 22.353], [2.722, 7.029, 14.088], [5.626, 2.917, 19.707], [7.109, 5.49, 18.28], [5.641, 5.462, 20.276], [2.087, 7.211, 23.877], [9.239, 8.27, 19.811], [5.587, 0.522, 22.35], [9.088, 7.21, 23.876], [5.551, 0.126, 20.201], [2.16, 0.25, 20.205], [3.836, 4.357, 21.87], [0.412, 9.44, 19.79], [7.337, 9.608, 21.865], [5.385, 8.791, 16.025], [3.836, 9.607, 21.868], [9.409, 9.603, 14.33], [2.085, 9.652, 23.825], [2.087, 0.522, 22.352], [0.338, 6.885, 22.062], [9.088, 0.522, 22.35], [5.588, 1.961, 23.876], [5.587, 4.403, 23.827], [6.446, 4.409, 15.072], [8.999, 5.528, 20.177], [7.338, 3.107, 23.451], [3.838, 1.635, 22.062], [9.893, 8.232, 17.171], [3.837, 6.884, 22.065], [7.335, 4.358, 21.868], [2.085, 4.402, 23.828], [7.28, 4.036, 19.783], [9.088, 5.772, 22.352], [7.327, 9.559, 19.781], [9.282, 3.879, 15.823], [7.285, 0.558, 18.445], [2.086, 1.574, 18.399], [3.75, 4.144, 19.735], [9.087, 4.4, 23.824], [3.835, 0.36, 18.2], [9.112, 1.467, 18.345], [5.588, 9.653, 23.824], [0.285, 4.199, 19.655], [8.928, 6.813, 18.483], [3.838, 3.107, 23.452], [1.212, 3.799, 15.17], [4.92, 2.273, 16.109], [5.223, 2.831, 14.442], [9.177, 7.94, 15.495], [7.34, 3.058, 17.699], [0.313, 0.3, 18.375], [0.366, 2.296, 15.702], [0.271, 2.831, 17.88], [10.287, 6.777, 14.697], [3.694, 2.886, 18.176], [0.348, 5.336, 15.989], [0.305, 4.449, 11.995], [5.431, 8.056, 20.221], [3.496, 5.91, 15.353], [7.667, 4.494, 16.403], [4.076, 9.126, 14.587], [6.114, 0.137, 16.276], [5.567, 6.854, 18.798], [2.079, 6.555, 18.484], [0.106, 5.64, 18.155], [1.928, 2.993, 19.906], [7.149, 8.034, 18.316], [9.061, 1.182, 16.26], [3.903, 4.306, 14.557], [6.946, 2.075, 14.268]]}, "structure_after_r2SCAN": {"cell_angstrom": [10.5, 10.5, 29.0], "elements": "O O O O O Si O Si O O O O Si O Si O Si O Si O O O O Si O Si Si Si O Si O O O Si O Si Si O Si Si O O Si O O Si O Si O O O O O O O Si Si O O O O Si O O O O O O Si O O Si O O O O Hf O Hf Hf Hf Hf O O O O O O O Hf O O O O O O Hf O Hf Hf O O O O O O Hf O O O O Hf O Hf O O O Hf O Hf O O O O Hf O O O O O Hf Hf Hf O O Hf Hf O O Hf O Hf Hf Hf O O Ta Ta O O Ta O O O Mg O O Ta Ta O O Ta Mg O O O O O O", "tags": "1110100010101001100111111110100100011111110100100011001110100000010000101121112222212122212111212212111121221121212122222211221222121111121121121111111111111111111111111", "positions_angstrom": [[4.075, 1.814, 10.229], [2.473, 7.641, 9.695], [5.87, 5.873, 11.46], [7.817, 4.798, 7.889], [0.607, 6.883, 11.399], [1.522, 1.25, 6.138], [5.402, 3.393, 7.632], [4.64, 0.647, 6.269], [3.899, 1.554, 13.018], [2.52, 8.545, 5.318], [4.215, 4.68, 9.661], [1.077, 5.396, 6.619], [4.423, 0.46, 9.376], [9.558, 6.74, 7.85], [8.636, 4.002, 6.733], [9.661, 0.88, 9.294], [2.179, 7.261, 11.222], [3.071, 0.876, 6.024], [10.462, 2.067, 8.492], [7.454, 6.039, 16.247], [2.535, 8.534, 12.164], [7.507, 6.72, 9.571], [0.843, 9.292, 14.006], [9.964, 5.734, 11.403], [-0.662, 1.034, 14.008], [-0.501, 10.02, 13.49], [2.217, 8.489, 13.756], [1.106, 8.886, 6.036], [8.518, 6.268, 11.96], [4.436, 5.568, 5.637], [0.708, 10.421, 5.575], [0.612, 3.029, 9.631], [4.964, 9.688, 5.636], [10.241, 6.297, 6.431], [1.336, 2.779, 5.533], [6.529, 9.901, 11.462], [4.452, 5.151, 11.182], [6.254, 10.327, 12.972], [3.527, 2.347, 11.658], [9.263, 0.679, 10.876], [3.189, 6.049, 11.608], [9.603, 5.204, 9.909], [2.011, 4.146, 6.165], [9.929, 10.02, 11.849], [1.316, 8.785, 7.662], [4.153, 4.334, 8.117], [1.937, 2.539, 11.724], [5.995, 3.208, 6.108], [0.04, 7.7, 5.653], [4.352, 5.691, 7.258], [7.698, 0.362, 10.866], [9.715, 2.072, 11.568], [7.597, 3.036, 6.002], [9.241, 5.176, 5.763], [3.0, 10.194, 9.235], [0.476, 3.032, 11.246], [7.184, 6.799, 11.154], [9.753, 3.099, 7.474], [6.91, 8.323, 11.524], [5.626, 4.54, 5.243], [3.855, 8.33, 7.557], [4.02, 8.399, 5.927], [4.667, 7.1, 5.191], [5.421, 1.825, 5.504], [1.115, 1.322, 7.683], [5.36, 10.061, 10.335], [2.792, 3.655, 7.518], [5.012, 0.698, 7.854], [2.661, 8.774, 8.579], [3.067, 4.83, 5.123], [4.37, 3.744, 12.021], [8.626, 5.834, 8.819], [4.252, 6.388, 16.173], [2.909, 5.391, 18.306], [1.003, 1.523, 23.722], [1.192, 5.808, 16.43], [2.784, 9.071, 19.549], [3.455, 8.057, 17.823], [6.253, 7.92, 23.295], [1.001, 5.334, 22.2], [-0.747, 7.921, 23.298], [-0.747, 2.67, 23.297], [6.253, 6.447, 21.907], [7.982, -0.148, 20.074], [-0.748, 9.172, 21.713], [8.002, 2.608, 19.718], [-0.747, 1.199, 21.908], [4.504, 6.775, 23.721], [-0.747, 3.922, 21.715], [6.799, 0.113, 14.879], [8.001, 9.214, 23.668], [0.963, 7.934, 19.226], [0.957, 5.072, 20.019], [6.51, 8.412, 15.224], [8.002, 1.523, 23.721], [0.836, 0.97, 16.341], [2.753, 7.92, 23.298], [6.252, 1.198, 21.907], [4.383, 1.324, 17.81], [4.502, 5.334, 22.199], [2.048, 6.88, 14.051], [4.595, 2.567, 19.495], [6.098, 5.191, 18.089], [4.591, 5.075, 20.081], [1.002, 6.774, 23.724], [8.096, 7.887, 19.68], [4.502, 0.085, 22.197], [8.002, 6.773, 23.723], [4.477, -0.284, 20.097], [1.093, -0.164, 20.064], [2.75, 3.92, 21.716], [-0.68, 9.029, 19.625], [6.252, 9.171, 21.711], [4.697, 8.529, 16.171], [2.751, 9.17, 21.714], [8.727, 9.274, 14.252], [1.0, 9.215, 23.672], [1.002, 0.085, 22.198], [-0.747, 6.448, 21.908], [8.003, 0.085, 22.196], [4.502, 1.524, 23.722], [4.502, 3.966, 23.674], [5.621, 4.414, 14.787], [7.927, 5.147, 20.004], [6.252, 2.67, 23.298], [2.753, 1.198, 21.908], [8.983, 7.93, 17.159], [2.752, 6.446, 21.911], [6.25, 3.921, 21.714], [1.0, 3.965, 23.674], [6.25, 3.695, 19.602], [8.003, 5.334, 22.198], [6.232, 9.184, 19.63], [8.408, 3.617, 15.669], [6.217, 0.263, 18.37], [1.056, 1.175, 18.342], [2.693, 3.768, 19.59], [8.002, 3.963, 23.671], [2.836, 0.036, 18.104], [8.066, 1.128, 18.29], [4.503, 9.216, 23.671], [-0.748, 3.81, 19.528], [7.896, 6.452, 18.335], [2.753, 2.669, 23.299], [0.387, 3.464, 15.18], [4.042, 2.216, 16.026], [4.524, 2.778, 14.384], [8.377, 7.68, 15.424], [6.469, 2.794, 17.56], [-0.737, -0.032, 18.295], [-0.531, 1.998, 15.674], [-0.737, 2.493, 17.798], [9.493, 6.514, 14.649], [2.598, 2.544, 18.035], [-0.545, 5.018, 15.86], [0.146, 4.415, 12.033], [4.437, 7.644, 20.023], [2.673, 5.716, 15.364], [6.773, 4.195, 16.206], [3.412, 8.909, 14.729], [5.206, -0.05, 16.16], [4.49, 6.454, 18.56], [0.997, 6.2, 18.352], [-0.914, 5.297, 18.024], [0.887, 2.6, 19.834], [6.042, 7.78, 18.002], [8.18, 0.857, 16.214], [3.05, 4.154, 14.482], [6.253, 2.013, 14.556]]}, "run_times": ["melt and quench of 2 cells with the learned potential PET-MAD, 64 runs (169 atoms): 2,224 to 4,476 s each on 4 vCPUs (AMD EPYC, Intel Xeon).", "r²SCAN relaxation, 128 runs (169 atoms): 119 to 1,225 s each on 16 vCPUs (AMD EPYC, Intel Xeon).", "HSE06 single point, 4 runs (169 atoms): 440 to 830 s each on 16 vCPUs (AMD EPYC, Intel Xeon)."]}